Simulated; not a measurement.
{"formula": "Pb2MgPuO6", "space_group": "P2_1/c", "property": "electric field gradients and quadrupole couplings", "method": {"name": "r²SCAN+U (U = 1 eV on Pu)", "program": "dft", "known_error": "In our tests on 74 crystals, none a known magnet or with a U, 83 quadrupole couplings lay typically 10% from the measured ones, but small ones can be far off, and in four salts with nearly degenerate d orbitals Fe's Mössbauer splittings were mostly 1.6 to 3 times too large."}, "notes": ["The gradients are for atoms at rest. Vzz is the tensor's principal value of largest size. A coupling is the size of eQVzz/h, for the isotope's tabulated quadrupole moment Q (Stone, IAEA, INDC(NDS)-0833, 2021). A site's number counts its element's sites in the structure's order.", "Spin–orbit coupling is left out, which can move the gradients at and beside Pb and Pu. In our tests it moved some heavy elements' by next to nothing, and Bi's in Bi₂Se₃ by over half.", "We haven't compared a gradient at Pb with measurement, so the known error doesn't cover it.", "The gradients are those of the magnetic state, whose order, uneven filling of the orbitals or slight distortion can give a site a gradient or an asymmetry that the structure's symmetry forbids. Where it makes a site's atoms differ, the largest is given. An NQR line leaves out the hyperfine field of that order, which would split it.", "The remaining notes are on the crystal's structure and ground state.", "r²SCAN+U can choose the wrong magnetic order, or give one to a crystal that really has none."], "caution": "Some of these results are doubtful; see the notes after them.", "structure": {"cell": {"a": 5.759, "b": 5.735, "c": 10.179, "beta": 123.17}, "sites": [["Pb", "4e", 0.2112, 0.0427, 0.7375], ["Mg", "2a", 0, 0, 0], ["Pu", "2d", 0.5, 0, 0.5], ["O", "4e", 0.1829, 0.025, 0.2444], ["O", "4e", 0.2135, 0.6953, 0.0133], ["O", "4e", 0.3254, 0.2213, 0.0223]], "relaxed_in": "r²SCAN+U (U = 1 eV on Pu)", "starting_structure": "a calculated one from the Alexandria database"}, "values": {"sites": {"Pb": {"Vzz_1e21_V_per_m2": -13.5, "asymmetry": 0.79}, "Mg": {"Vzz_1e21_V_per_m2": 1.13, "asymmetry": 0.55, "Vzz_axis": "towards a neighbouring O", "isotope": "25Mg", "quadrupole_coupling_size_MHz": 5.42, "highest_NQR_line_MHz": 1.54}, "Pu": {"Vzz_1e21_V_per_m2": null}, "O1": {"Vzz_1e21_V_per_m2": 1.65, "asymmetry": 0.92, "isotope": "17O", "quadrupole_coupling_size_MHz": 1.02, "highest_NQR_line_MHz": 0.274}, "O2": {"Vzz_1e21_V_per_m2": -3.85, "asymmetry": 0.36, "isotope": "17O", "quadrupole_coupling_size_MHz": 2.38, "highest_NQR_line_MHz": 0.698}, "O3": {"Vzz_1e21_V_per_m2": 3.94, "asymmetry": 0.73, "isotope": "17O", "quadrupole_coupling_size_MHz": 2.44, "highest_NQR_line_MHz": 0.675}}}, "ground_state": {"method": "r²SCAN+U", "program": "dft", "energy_above_hull_meV_per_atom": 136, "magnetic_order": "ferromagnetic", "kind_of_order_is_decided_in_this_method": false}, "notes_on_the_results": {"notes": ["In 10²¹ V/m², Vzz comes out as −29.4 (asymmetry 0.74) at Pu. That isn't given as a value, since the f shell may be partly filled, and this calculation can't be relied on for which of its orbitals are filled.", "Where the asymmetry is near 1, Vzz's sign and axis say little.", "The remaining notes are on the crystal's structure and ground state.", "The ground state's moments on plutonium are the spins alone, without the orbital moments that spin–orbit coupling brings. The real moments on plutonium, and their order, may be quite different, or they may vanish.", "The magnetic order is undecided, since the lowest states are too close to rank with confidence.", "The electrons with a U may settle in several states, and this is the lowest that a search found in this cell."]}, "run_times": {"this_property": ["r²SCAN+U single point with electric field gradients (20 atoms, 160 k-points, spin-polarised): 49 s on 16 vCPUs (Intel Xeon)."]}}